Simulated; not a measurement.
{"formula": "FeIr2Al8", "space_group": "Immm", "property": "Mössbauer parameters", "of": {"nucleus": "193Ir"}, "method": {"name": "r²SCAN", "program": "dft", "known_error": "These runs use the DFT code's usual PAW data, as the ground state did."}, "notes": ["The hyperfine field rests on the calculated magnetic order, leaves out its orbital and dipolar parts, which can be as large, and isn't given as a value. It has hardly been tested at this nucleus, and may be several times off.", "Spin–orbit coupling is left out, which can move the gradients at and beside Ir. In our tests it moved some heavy elements' by next to nothing, and Bi's in Bi₂Se₃ by over half.", "The gradients are those of the magnetic state, whose order, uneven filling of the orbitals or slight distortion can give a site a gradient or an asymmetry that the structure's symmetry forbids.", "The remaining notes are on the crystal's structure and ground state.", "r²SCAN puts the magnetic metals Cr, Fe and Co too low in energy beside many of their compounds, so one that has been made can seem unstable, most of all where that element is among its competing phases.", "r²SCAN can give a metal moments that are too large, or that the real one lacks, and can choose the wrong order."], "values": {"sites": {"Ir": {"isomer_shift_mm_per_s": 0.5, "quadrupole_splitting_mm_per_s": -1.86, "Vzz_1e21_V_per_m2": -11.8, "asymmetry": 0.41, "Vzz_axis": "along b", "contact_hyperfine_field_T": null}}}, "structure": {"cell": {"a": 4.044, "b": 7.409, "c": 10.76}, "sites": [["Fe", "2a", 0, 0, 0], ["Ir", "4i", 0, 0, 0.2976], ["Al", "4h", 0, 0.1813, 0.5], ["Al", "4j", 0.5, 0, 0.1357], ["Al", "8l", 0, 0.2804, 0.1584]], "relaxed_in": "r²SCAN", "starting_structure": "a calculated one from the Alexandria database"}, "ground_state": {"method": "r²SCAN", "program": "dft", "energy_above_hull_meV_per_atom": 42, "magnetic_order": "antiferromagnetic"}, "notes_on_the_results": {"notes": ["The parameters are for atoms at rest. Velocities are for the γ ray of 73 keV. The splitting has the sign of eQVzz, for the ground level's tabulated quadrupole moment Q of +751 mb (Stone, IAEA, INDC(NDS)-0833, 2021).", "At Ir the calculation gives a contact hyperfine field of size 5.7 T.", "By Löwdin's projections in the DFT code, Ir's d orbitals hold 8.20 electrons, and dxy + dx²−y² − (dxz + dyz)/2 − dz² is −0.01, with z along the axis of Vzz. These counts move charge from anions to cations, so they compare only between sites with like neighbours, and to about 0.03 electron. A positive imbalance makes Vzz more positive, but uneven p orbitals, which aren't counted, often outweigh it.", "The isomer shift is against Ir metal, from the density at the nucleus by a straight line that is fitted to the measured shifts of 7 sites. So few sites make the known error itself unsure, and five of them are complex ions, which we calculated in salts of our own choice."]}, "run_times": {"this_property": ["r²SCAN single point with electric field gradients (22 atoms, 648 k-points, spin-polarised): 67 s on 16 vCPUs (Intel Xeon).", "r²SCAN single point with electric field gradients on a coarser k-mesh as a check (22 atoms, 300 k-points, spin-polarised): 75 s on 16 vCPUs (Intel Xeon).", "r²SCAN single point (22 atoms, 300 k-points, spin-polarised): 35 s on 16 vCPUs (AMD EPYC).", "Together these used 47 vCPU-minutes."]}}